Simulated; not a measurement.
{"formula": "Na2MnGe2Se6", "space_group": "I4/mcm", "property": "relaxed structure and ground state", "method": {"name": "B3LYP", "program": "dft", "in_general": "The crystal is relaxed with density functional theory in a plane-wave PAW code, using B3LYP, a hybrid functional that was fitted to molecules, with a fifth of exact exchange, with spin. DFT starts from a learned potential's guess (PET-MAD or PET-OMat) where that lies near the starting structure, and from the starting structure too where the guess goes far. A few collinear magnetic orders are tried wherever a moment survives, and the relaxation keeps the starting symmetry unless such an order lowers it. All this is at 0 K, for perfectly ordered crystals, without zero-point energy, spin–orbit coupling, a Hubbard U or long-range dispersion forces. Here r²SCAN relaxes each crystal first and searches its magnetic orders. B3LYP then relaxes it again on a coarser k-mesh, and its energy is corrected to the usual mesh by the change that r²SCAN shows between the two. In HSE06, where we tested it, that leaves an error of about 2 meV per atom in an insulator, and up to 20 in a metal. Where both functionals give a crystal no moments and a gap of over 0.15 eV, and r²SCAN shows that the coarser mesh displaces its structure, that is corrected in the same way."}, "caution": "Some of these results are doubtful; see the notes after them.", "structure": {"cell": {"a": 8.241, "c": 19.553}, "sites": [["Na", "8f", 0, 0, 0.1287], ["Mn", "4b", 0, 0.5, 0.25], ["Ge", "8g", 0, 0.5, 0.083], ["Se", "8h", 0.154, 0.654, 0], ["Se", "16l", 0.1612, 0.6612, 0.3427]], "relaxed_in": "B3LYP", "starting_structure": "a measured one from the Crystallography Open Database", "before_relaxation": {"space_group": "I4/mcm", "cell": {"a": 7.772, "c": 19.077}, "sites": [["Na", "8f", 0, 0, 0.113], ["Mn", "4b", 0, 0.5, 0.25], ["Ge", "8g", 0, 0.5, 0.0842], ["Se", "8h", 0.1624, 0.6624, 0], ["Se", "16l", 0.1705, 0.6705, 0.3423]]}}, "values": {"volume_Å3_per_atom": 30.18, "density_g_per_cm3": 3.6, "formation_energy_eV_per_atom": -0.781, "band_gap_eV": 2.82, "magnetic_order": "antiferromagnetic", "net_spin_moment_μB_per_formula_unit": 0.0, "largest_atomic_spin_moment_μB": 4.4}, "measured": ["Measured at 153 K: a = 7.772 Å and c = 19.077 Å (Zhou et al., Journal of Materials Chemistry C, 2016; COD 7235124). The relaxed volume is 15.2% larger. In the measured cell, the relaxed fractional coordinates put every atom within 0.30 Å of its measured place. One Na atom's 8 nearest Se in the measured crystal lie at a mean of 3.31 Å, and in the relaxed one the same atoms lie at a mean of 3.58 Å. Either the calculation or the measurement may be at fault, since published coordinates are often much less sure than the cell."], "notes_on_the_results": {"notes": ["Relaxed Na₂MnGe₂Se₆: space group I4/mcm, 22 atoms in the primitive cell, 30.18 Å³ per atom, 3.60 g/cm³", "Neighbours: Na has 4 Se at 3.14 Å [NaSe₄, all to one side, with angles of 88 and 160°]. Mn has 4 Se at 2.61 Å [MnSe₄ tetrahedron, angles 92 to 119°]. Ge has 4 Se (2 at 2.37 and 2 at 2.42 Å) [GeSe₄ tetrahedron, angles 96 to 114°]. Se1 has 2 Ge at 2.42 Å (84° apart). Se2 has 1 Ge at 2.37 Å, 1 Mn at 2.61 Å (Ge–Se–Mn 82°) and 2 Na at 3.14 Å. The shortest Ge–Ge distance is 3.25 Å and Mn–Ge 3.27 Å.", "DFT ends in this structure both from the starting structure and from a learned potential's guess. Those two relaxations were in r²SCAN, from whose result B3LYP went on.", "Formation energy: −0.781 eV per atom, from bcc Na (space group Im-3m), antiferromagnetic δ-Mn (space group Im-3m, not its usual form), Ge (space group Fd-3m) and trigonal Se (space group P3_121).", "Magnetism: antiferromagnetic, with no net moment. Spins are opposed in all of the Mn–Mn pairs at 5.83 Å and in none at 8.24 Å. The spins form alternating (100) layers, 4.1 Å apart. The moments within atomic spheres, whose radii are about 0.4 of each atom's shortest bond and so grow with it, are Mn ±4.40 μB. r²SCAN searched the magnetic orders from seven collinear starts, and its best with opposed spins was then relaxed in B3LYP, as were parallel spins. In B3LYP it lies 1.3 meV per Mn below them. In r²SCAN itself, the best order with opposed spins lies 6.7 meV per Mn below parallel spins.", "r²SCAN had relaxed the crystal to 26.91 Å³ per atom.", "Band gap (B3LYP): 2.82 eV on the run's own k-mesh. The search for edges between its points didn't find this state of the orbitals again, so the gap may be smaller."], "on_the_method": {"caveats": ["The search for edges between its points didn't find this state of the orbitals again, so the gap may be smaller."]}}, "run_times": {"this_calculation": ["r²SCAN single point, 8 runs (spin-polarised): from 11 s (22 atoms, 4 k-points) to 46 s (22 atoms, 32 k-points, light settings) on 4 vCPUs, summing to 4.5 min.", "r²SCAN single point, 10 runs (spin-polarised): from 12 s (44 atoms, 8 k-points, light settings) to 82 s (44 atoms, 32 k-points) on 16 vCPUs, summing to 4.7 min.", "r²SCAN relaxation, 2 runs (22 atoms, spin-polarised): 23 s (16 k-points, 6 steps) and 23 s (9 k-points, 5 steps) on 16 vCPUs (Intel Xeon).", "B3LYP single point (44 atoms, 2 k-points, spin-polarised): 29 s on 32 vCPUs (AMD EPYC).", "B3LYP single point (22 atoms, 4 k-points, spin-polarised): 48 s on 16 vCPUs (Intel Xeon).", "PBEsol+U single point, 2 runs (spin-polarised): 21 s (22 atoms, 9 k-points) and 42 s (44 atoms, 4 k-points) on 4 vCPUs (Intel Xeon).", "B3LYP single point (44 atoms, 2 k-points, spin-polarised): 5.5 min on 32 vCPUs (AMD EPYC).", "B3LYP single point (22 atoms, 4 k-points, spin-polarised): 1.9 min on 16 vCPUs (AMD EPYC).", "B3LYP relaxation (44 atoms, 2 k-points, spin-polarised, 7 steps): 87 s on 32 vCPUs (AMD EPYC).", "B3LYP relaxation (22 atoms, 4 k-points, spin-polarised, 7 steps): 1.7 min on 16 vCPUs (Intel Xeon).", "r²SCAN single point with band energies, 2 runs (44 atoms, 32 k-points, spin-polarised): 1.9 min (bands at 47 k-points) and 5.5 min (bands at 58 k-points) on 16 vCPUs (Intel Xeon).", "B3LYP single point with band energies (44 atoms, 4 k-points, bands at 3 k-points, spin-polarised): 2.8 min on 32 vCPUs (AMD EPYC).", "Together these used 10 vCPU-hours."]}}